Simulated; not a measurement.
{"formula": "Y4TeSe3", "space_group": "P6_3/mmc", "property": "orbital make-up of the electronic states", "method": {"name": "r²SCAN+rVV10, with Löwdin's projections of the states", "program": "our DFT code", "known_error": "In our tests on 61 crystals, our DFT code and VASP agreed within 0.05 eV on a centre and 1 point on a share nine times in ten, but another choice of orbitals often changes a share by 10 to 60% of itself, and typically moves a centre by 0.1 eV, or by 0.3 for an early metal's d and 0.7 for a metal's p."}, "notes": ["Our DFT code projects the states on free atoms' orbitals, made orthogonal by Löwdin's method, and our own script averages over energy, so counts and shares are approximate.", "A shell's centre is the mean energy of the middle 80% of its filled states, over all its element's atoms, and its marks are the means around their 10% and 90% points. Its count includes its share of the bonds, so a formally empty shell has one too.", "Energies are from the Fermi level, and states are counted down to −17 eV. A shell may have gaps between its marks, so its centre is a mean and needn't be a level. Weight in a distant band can pull a mark far out, and the centre too.", "Densities of states are of both spins, and are converged to about 5%, except beside narrow peaks and in dips. Those at the Fermi level are averaged over about 0.1 eV, so beside a steep edge they take in its tail.", "The rest of the states lies in shells that aren't named, such as most elements' outer s, or in no orbital, as between the atoms. Most metals' empty p shells aren't projected on, so their neighbours' counts and shares take in part of that weight.", "The d shell of Y is wide enough to take in part of the neighbours' states, so its weight in the filled states and at the Fermi level can be too high.", "These states are calculated without spin–orbit coupling, which would split Se 4p and Te 5p."], "values": {"filled_shells": {"Y 4d": {"electrons_per_atom": 2.2, "centre_eV": null, "lower_mark_eV": null, "upper_mark_eV": -0.4}, "Te 5s": {"electrons_per_atom": 1.6, "centre_eV": -12.59, "lower_mark_eV": -13.0, "upper_mark_eV": -12.1}, "Te 5p": {"electrons_per_atom": 4.5, "centre_eV": -4.21, "lower_mark_eV": -5.6, "upper_mark_eV": -3.0}, "Se 4p": {"electrons_per_atom": 4.6, "centre_eV": -5.34, "lower_mark_eV": -6.4, "upper_mark_eV": -4.3}}, "states_at_the_fermi_level_per_eV_per_atom": 0.37, "mean_states_per_eV_per_atom_in_ranges_from_the_fermi_level": {"−1.5 to 0 eV": 0.3, "−0.3 to 0 eV": 0.34, "0 to 0.3 eV": 0.4, "0 to 1.5 eV": 0.67}, "shares_at_the_fermi_level_percent": {"Y 4d": 86, "Se 4p": 5, "Te 5p": 2, "the rest": 7}, "states_at_the_fermi_level_per_eV_per_atom_of_its_element": {"Y 4d": 0.64, "Te 5s": 0.006, "Te 5p": 0.048, "Se 4p": 0.047}}, "structure": {"cell": {"a": 4.087, "c": 27.548}, "sites": [["Y", "4e", 0, 0, 0.1767], ["Y", "4f", "1/3", "2/3", 0.0631], ["Te", "2c", "1/3", "2/3", 0.25], ["Se", "2a", 0, 0, 0], ["Se", "4f", "1/3", "2/3", 0.6196]], "relaxed_in": "r²SCAN+rVV10", "starting_structure": "a calculated one from the Alexandria database"}, "ground_state": {"method": "r²SCAN+rVV10", "program": "our DFT code", "energy_above_hull_meV_per_atom": 5, "magnetic_order": "none"}, "notes_on_the_results": {"notes": ["Part of Y 4d lies far down, among the s bands, which pull its lower mark down to −10.3 eV, and can pull its centre too, which comes out at −3.60 eV, so neither is given as a value.", "Within 1.5 eV of the Fermi level the density of states, per eV and atom and averaged over about 0.1 eV, is highest (0.99) at the upper end of that range. Within 1.5 eV of the Fermi level it is lowest (0.13) at the lower end of that range."]}, "run_times": {"this_property": ["Our DFT code, r²SCAN+rVV10 single point with density of states (16 atoms, 300 k-points, 1,083-point k-mesh for the density of states): 38 s on 16 vCPUs (AMD EPYC)."]}}